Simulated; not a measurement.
{"formula": "LuPd2In", "space_group": "Fm-3m", "property": "surface energy and work function", "of": {"face": "(1 1 1)", "terminations": ["In, with Pd at 0.96 Å beneath it as cut", "Pd, with Lu at 0.96 Å beneath it as cut"]}, "method": {"name": "r²SCAN on a slab", "program": "dft", "known_error": "In our r²SCAN tests, work functions were 0.2 eV too low on average and up to 0.7 (37 faces of 16 crystals), and five elements' mean surface energies within 21% of measurement; compounds' are untested."}, "notes": ["The surface stress is rough: in our test on one face of a metal, it went from 0.8 to 1.9 N/m with the mesh and the thickness.", "The cut breaks 20.8 Pd–In (2.89 Å), 15.6 Lu–In (3.33 Å), 15.6 Pd–Pd (3.33 Å) and 10.4 Lu–Pd (2.89 Å) bonds per nm², for the two new faces together.", "The slab's two sides differ, so its energy and stress are their means, and any pair of numbers is in the order of the terminations.", "The slab is bare and stoichiometric. A learned potential (PET-OMat) chose its cut and starting positions, from which r²SCAN relaxed it, with its middle held. A reconstruction may have been missed, and no other thickness was tried."], "caution": "The crystal's structure or ground state is in some doubt; see the notes after the results.", "values": {"mean_surface_energy_J_per_m2": 1.46, "work_function_eV": [4.27, 3.95], "mean_tensile_surface_stress_averaged_over_directions_N_per_m": 0.8, "outer_atoms_move_out_from_slab_middle_A": [{"In": -0.09}, {"Pd": -0.29}]}, "structure": {"cell": {"a": 6.663}, "sites": [["Lu", "4a", 0, 0, 0], ["Pd", "8c", 0.25, 0.25, 0.25], ["In", "4b", 0.5, 0.5, 0.5]], "relaxed_in": "r²SCAN", "starting_structure": "a calculated one from the Materials Project", "slab": {"atoms": 16, "thickness_A": 15.4, "surface_cell": {"a": 4.71, "b": 4.71, "gamma": 120.0}}}, "ground_state": {"method": "r²SCAN", "program": "dft", "energy_above_hull_meV_per_atom": 0, "magnetic_order": "none"}, "notes_on_the_results": {"notes": ["Another cut of this face gives 1.46 J/m².", "The remaining notes are on the crystal's structure and ground state.", "Learned potentials relaxed some other structures of this formula and put them higher, and DFT didn't calculate them, so one may still be lower."]}, "run_times": {"this_property": ["The learned potential PET-OMat, first guess at the structure, which DFT may not use (4 atoms): 8 s on 4 vCPUs (AMD EPYC).", "The learned potential PET-OMat, screening and relaxations of candidate slabs, 3 runs (at most 112 atoms): from 20 s (1 face) to 1.8 min (8 faces) on 16 vCPUs (AMD EPYC), summing to 2.5 min.", "r²SCAN relaxation in a fixed cell (28 atoms, 48 k-points, cell with vacuum, 4 steps): 63 s on 4 vCPUs (AMD EPYC 9R45).", "r²SCAN relaxation in a fixed cell, 4 runs (cell with vacuum): from 26 s (16 atoms, 64 k-points, 4 steps) to 79 s (32 atoms, 40 k-points, 5 steps) on 16 vCPUs (Intel Xeon), summing to 3.5 min.", "r²SCAN single point, 7 runs: from 47 s (4 atoms, 2,448 k-points) to 7.2 min (32 atoms, 84 k-points, cell with vacuum) on 4 vCPUs, summing to 18 min.", "r²SCAN single point, 3 runs (cell with vacuum): from 27 s (16 atoms, 144 k-points) to 58 s (40 atoms, 81 k-points) on 16 vCPUs (Intel Xeon), summing to 2.4 min.", "Together these used 3.5 vCPU-hours.", "These runs were for 5 cuts of its faces together."]}}